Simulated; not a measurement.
{"formula": "NaYb2OsO6", "space_group": "Pmn2_1", "property": "magnetic ground state among collinear orders", "method": {"name": "r²SCAN", "program": "dft", "known_error": "On compounds of Ce, Yb and the actinides in our tests, it told rightly whether a magnet has a net moment or is an antiferromagnet in 29 of 41, and gave moments to 30 of 43 that have no magnetic order. Its competing phases and elements may have used any of our builds. Put on one zero, their energies agreed within 0.13 meV per atom in nine of ten, but about one magnetic run in fifty ended in another state."}, "notes": ["The moments are spins alone, and a site's is that within a sphere whose radius is about 0.4 of its atom's shortest bond. That holds only a third to three quarters of a 4d or 5d ion's spin.", "A label such as O2 counts that element's sites, in the structure's order.", "The values with spin–orbit coupling rest on a further run, with no atom moved and the spins started along c. All the others leave it out.", "r²SCAN binds trivalent Yb too weakly, by about 0.6 eV for each Yb atom beyond its usual error, and divalent YbCl₂ by 0.4, in our tests against measurement. It also puts Yb's filled 4f levels too high, which narrows the gap of a compound of divalent Yb or closes it.", "Beside the open 4f shell of trivalent Ce, Eu or Yb, the gap in r²SCAN usually opens at the 4f levels, and was 4 to 8 times too narrow in our tests on five oxides.", "The magnetic orders were compared without spin–orbit coupling, which is strong on Os, and can change which is lowest."], "caution": "Some of these results are doubtful; see the notes after them.", "structure": {"cell": {"a": 8.857, "b": 5.626, "c": 5.34}, "sites": [["Na", "2a", 0, 0.2176, 0], ["Yb", "4b", 0.2051, 0.7453, 0.0744], ["Os", "2a", 0, 0.7584, 0.576], ["O", "2a", 0, 0.5827, 0.8892], ["O", "2a", 0, 0.9273, 0.2635], ["O", "4b", 0.1537, 0.9676, 0.7308], ["O", "4b", 0.1583, 0.5532, 0.4346]], "relaxed_in": "r²SCAN", "starting_structure": "a guess, made by putting other elements into another crystal's structure, and relaxing or resizing it with learned potentials"}, "values": {"magnetic_order": "ferrimagnetic", "kind_of_order_is_decided_in_this_method": true, "net_moment_μB_per_formula_unit": 1.0, "magnetisation_T": 0.088, "site_moments_μB": {"Yb": -0.8, "Os": 1.22, "O2": 0.12, "O1": 0.09, "O4": 0.09, "O3": 0.07}, "with_spin_orbit": {"sizes_of_spin_moments_μB": {"Yb": 0.72, "Os": 1.19}, "net_spin_moment_μB_per_formula_unit": 1.09}, "without_it_on_the_same_k_points": {"sizes_of_spin_moments_μB": {"Yb": 0.8, "Os": 1.22}, "net_spin_moment_μB_per_formula_unit": 1.0}, "list_of_orders": [{"order": "the ground state's order (spins opposed in none of the Os–Os pairs at 5.40 Å, none at 5.64 Å, none at 5.86 Å, none of the Yb–Yb pairs at 5.13 Å and all of the Os–Yb pairs at 3.25 Å)", "energy_meV_per_magnetic_atom": -39}, {"order": "spins opposed in none of the Os–Os pairs at 5.40 Å, all at 5.64 Å, half at 5.86 Å, none of the Yb–Yb pairs at 5.13 Å and all of the Os–Yb pairs at 3.25 Å", "energy_meV_per_magnetic_atom": -37}, {"order": "spins opposed in none of the Os–Os pairs at 5.40 Å, all at 5.64 Å, half at 5.86 Å, all of the Yb–Yb pairs at 5.13 Å and all of the Os–Yb pairs at 3.25 Å", "energy_meV_per_magnetic_atom": -36}, {"order": "spins opposed in all of the Os–Os pairs at 5.40 Å, none at 5.64 Å, half at 5.86 Å, none of the Yb–Yb pairs at 5.13 Å and half of the Os–Yb pairs at 3.25 Å", "energy_meV_per_magnetic_atom": -25}, {"order": "parallel spins", "energy_meV_per_magnetic_atom": 0}]}, "ground_state": {"method": "r²SCAN", "program": "dft", "energy_above_hull_meV_per_atom": 22}, "notes_on_the_results": {"notes": ["By their coarse meshes of k-points, the list's energies can be several meV off.", "The crystal's relaxation began in space group P2_1/c with 20 atoms in the primitive cell, and didn't keep that symmetry.", "Started from a learned potential's guess instead, DFT relaxes the crystal into another form, with space group P2_1/c and 12.10 Å³ per atom, which is 5 meV per atom lower. That form is ferrimagnetic, with moments of up to 1.22 μB within atomic spheres.", "Spins are opposed in all of the Os–Yb pairs at 3.23 Å and in none of the Yb–Yb pairs at 3.63 Å.", "This is the lowest state found from 25 collinear starts. The list's distances and energies, per Yb or Os atom, are from rougher runs with fewer k-points, on the structure to which parallel spins first relaxed. With the two compared states relaxed and with the full k-points, this state lies 45 meV per Yb or Os atom below parallel spins. The list leaves out further states, from −34 up. In the list, the state at 0 is a metal.", "Parallel spins gain 11.5 meV per Yb or Os atom by a distortion that changes the crystal's symmetry, to which an opposed order led, and the comparison allows for that. Much of that gain may come from another filling of the f orbitals, and not from the atoms' moves."]}}